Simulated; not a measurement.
{"formula": "LaPt2In5", "space_group": "Immm", "property": "optical response and colour of a metal", "method": {"name": "r²SCAN", "program": "dft", "known_error": "In our tests on 21 metals, its reflectance near 633 nm missed the measured one by 4 percentage points in the median, but by 19 to 28 in copper, TiN and AuAl₂, and in an earlier test by 38 in VN."}, "notes": ["The spectrum is that of independent particles, without local fields or spin–orbit coupling. The free electrons' damping isn't calculated, but taken as 0.1 eV. The transitions between bands are smeared by 0.1 eV, and their lifetimes, which would smooth peaks and dips, are left out.", "A reflectance is a flat surface's at normal incidence, and the colour is that of its mirror reflection in daylight. They and ε are means over polarisations. The film is free-standing and has that mean ε, and the sunlight is AM1.5G. The sphere is far smaller than the wavelength, and a value for a range is a mean over photon energy.", "r²SCAN misplaces the f levels of La, so the transitions from or to them are unreliable.", "The lowest plasmon is taken as the first energy at which ε₁ rises through zero with an ε₂ under 2, or under 5 if that zero is sharp. The strongest peak of energy loss can lie far higher. Over 8 eV ε₁ often grazes zero, so the plasmon can be many eV wide, and another zero could have counted. Its energy hasn't been tested against measurement."], "structure": {"cell": {"a": 4.333, "b": 8.181, "c": 10.377}, "sites": [["La", "2a", 0, 0, 0], ["Pt", "4j", 0.5, 0, 0.2415], ["In", "2d", 0.5, 0, 0.5], ["In", "8l", 0, 0.1906, 0.3469]], "relaxed_in": "r²SCAN", "starting_structure": "a calculated one from the Alexandria database"}, "values": {"unscreened_plasma_energy_of_free_electrons_eV": 4.58, "least_unscreened_plasma_energy_over_polarisations_eV": 3.84, "polarisation_of_plasmon_and_onset": "along a", "lowest_plasmon_eV": 12.41, "interband_onset_eV": null, "reflectance_percent": {"450 nm": 61, "550 nm": 61, "633 nm": 62, "650 nm": 62}, "permittivity_at_633_nm": {"ε1": -4.8, "ε2": 28}, "interband_ε2": {"0.5 eV": 32, "0.75 eV": 30, "1 eV": 33, "1.25 eV": 34, "1.5 eV": 33, "2 eV": 27, "3 eV": 13, "5 eV": 7.1}, "plasmonic_quality_−ε1/ε2_at_633_nm": 0.17, "colour_CIELAB": {"L*": 82, "a*": 1, "b*": 1, "C*": 1}, "sunlight_absorbed_by_an_opaque_piece_percent": 38, "daylight_through_a_10_nm_film_percent": 18, "width_of_hyperbolic_range_eV": 0.0, "absorption_of_a_small_sphere_in_water_um2_per_um3": {"400 to 700 nm": 14, "700 to 1350 nm": 4.1}, "mean_interband_ε2_from_800_to_2500_nm": 33}, "ground_state": {"method": "r²SCAN", "program": "dft", "energy_above_hull_meV_per_atom": 51, "magnetic_order": "none"}, "notes_on_the_results": {"notes": ["The free electrons' plasma energy is 4.58 eV (4.9 along a, 3.8 along b and 4.9 along c). The plasmon is given for light polarised along a, where the crystal conducts best. That polarisation's ε₁ first rises through zero at 0.84 eV, but with an ε₂ of 26 that is too damped to count as a plasmon. The lowest zero that is sharp, or has little loss, is the plasmon at 12.41 eV.", "Up to 8 eV, the mean ε₂ of the transitions between bands has a local peak of 35 at 1.4 eV. For light polarised along a, the ε₂ of the transitions between bands is already over 1 at 0.3 eV, the lowest energy that is looked at, so no onset is given. A clear window, in which it stays under 1 just above the plasmon, is looked for only where the plasmon lies under 5 eV.", "At 633 nm, depending on the polarisation, it reflects 59% along a, 62% along b and 65% along c, a contrast of 6 points.", "The absorption of a small sphere of it in water has no strong, clear peak between 0.5 and 5 eV, but rises to 74 μm² per μm³ by 5 eV. The sphere's plasmon needs ε₁ near −3.5 and a small ε₂.", "From 0.60 eV to 1.84 eV, ε₁ is negative for one polarisation and positive for another. But to count as hyperbolic it has to be larger in size than ε₂ in both, and no such range is 0.05 eV wide. Within that stretch it comes nearest at 0.77 eV, where ε is −8.2 + 25i along a, 15 + 37i along b and −17 + 42i along c."]}, "run_times": {"this_property": ["r²SCAN single point with independent-particle optics (8 atoms, 360 k-points, 132 bands, k·p interpolation between the k-points): 87 s on 4 vCPUs (AMD EPYC)."]}}